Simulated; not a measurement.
{"formula": "Sr2NiPt3Sn4", "space_group": "P-4m2", "property": "optical response and colour of a metal", "method": {"name": "r²SCAN", "program": "dft", "known_error": "In our tests on 21 metals, its reflectance near 633 nm missed the measured one by 4 percentage points in the median, but by 19 to 28 in copper, TiN and AuAl₂, and in an earlier test by 38 in VN."}, "notes": ["The spectrum is that of independent particles, without local fields or spin–orbit coupling. The free electrons' damping isn't calculated, but taken as 0.1 eV. The transitions between bands are smeared by 0.1 eV, and their lifetimes, which would smooth peaks and dips, are left out.", "A reflectance is a flat surface's at normal incidence, and the colour is that of its mirror reflection in daylight. They and ε are means over polarisations. The film is free-standing and has that mean ε, and the sunlight is AM1.5G. The sphere is far smaller than the wavelength, and a value for a range is a mean over photon energy.", "The lowest plasmon is taken as the first energy at which ε₁ rises through zero with an ε₂ under 2, or under 5 if that zero is sharp. The strongest peak of energy loss can lie far higher. Over 8 eV ε₁ often grazes zero, so the plasmon can be many eV wide, and another zero could have counted. Its energy hasn't been tested against measurement."], "structure": {"cell": {"a": 4.61, "c": 10.677}, "sites": [["Sr", "2g", 0, 0.5, 0.2427], ["Ni", "1a", 0, 0, 0], ["Pt", "1b", 0.5, 0.5, 0], ["Pt", "2g", 0, 0.5, 0.631], ["Sn", "1c", 0.5, 0.5, 0.5], ["Sn", "1d", 0, 0, 0.5], ["Sn", "2g", 0, 0.5, 0.8815]], "relaxed_in": "r²SCAN", "starting_structure": "a calculated one from the Alexandria database"}, "values": {"unscreened_plasma_energy_of_free_electrons_eV": 4.51, "least_unscreened_plasma_energy_over_polarisations_eV": 3.0, "polarisation_of_plasmon_and_onset": "across c", "lowest_plasmon_eV": 12.35, "interband_onset_eV": null, "reflectance_percent": {"450 nm": 52, "550 nm": 58, "633 nm": 62, "650 nm": 63}, "permittivity_at_633_nm": {"ε1": -7.9, "ε2": 13}, "interband_ε2": {"0.5 eV": 49, "0.75 eV": 61, "1 eV": 34, "1.25 eV": 23, "1.5 eV": 20, "2 eV": 13, "3 eV": 5.4, "5 eV": 6.8}, "plasmonic_quality_−ε1/ε2_at_633_nm": 0.6, "colour_CIELAB": {"L*": 81, "a*": 0, "b*": 6, "C*": 6}, "sunlight_absorbed_by_an_opaque_piece_percent": 37, "daylight_through_a_10_nm_film_percent": 35, "width_of_hyperbolic_range_eV": 0.0, "absorption_of_a_small_sphere_in_water_um2_per_um3": {"400 to 700 nm": 31, "700 to 1350 nm": 5.5}, "mean_interband_ε2_from_800_to_2500_nm": 37}, "ground_state": {"method": "r²SCAN", "program": "dft", "energy_above_hull_meV_per_atom": 20, "magnetic_order": "none"}, "notes_on_the_results": {"notes": ["The free electrons' plasma energy is 4.51 eV (5.1 across c and 3.0 along c). The plasmon is given for light polarised across c, where the crystal conducts best. That polarisation's ε₁ first rises through zero at 3.60 eV, but with an ε₂ of 5.8 that is too damped to count as a plasmon. The lowest zero that is sharp, or has little loss, is the plasmon at 12.35 eV.", "Up to 8 eV, the mean ε₂ of the transitions between bands has a local peak of 7.8 at 5.3 eV. For light polarised across c, the ε₂ of the transitions between bands is already over 1 at 0.3 eV, the lowest energy that is looked at, so no onset is given. A clear window, in which it stays under 1 just above the plasmon, is looked for only where the plasmon lies under 5 eV.", "At 633 nm, depending on the polarisation, it reflects 61% across c and 64% along c, a contrast of 4 points by the unrounded values.", "Between 0.5 and 5 eV, a small sphere of it in water absorbs with its most prominent peak at 2.93 eV, where its cross-section for each volume is 53 μm² per μm³ and ε is −1.8 + 4.2i for the polarisation that absorbs most. The sphere's plasmon needs ε₁ near −3.5 and a small ε₂.", "From 5.20 eV to 5.72 eV, ε₁ is negative for one polarisation and positive for another, and that is the widest of several such stretches. But to count as hyperbolic it has to be larger in size than ε₂ in both, and no such range is 0.05 eV wide. Within that stretch it comes nearest at 5.38 eV, where ε is 1.0 + 7.4i across c and −1.2 + 8.4i along c."]}, "run_times": {"this_property": ["r²SCAN single point with independent-particle optics (10 atoms, 256 k-points, 128-point k-mesh for the optics, 172 bands, k·p interpolation between the k-points): 2.5 min on 4 vCPUs (AMD EPYC)."]}}